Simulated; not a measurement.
{"step": "COH* → OH* + C*", "face": "W(110)", "about": "Part of a network of reactions for the thermal atomic layer deposition of W on itself. The slab was cut from the crystal at rev-vdW-DF2's lattice (a = 3.172 Å), and is 6.7 Å thick, with its lowest 50% of atoms held. In rev-vdW-DF2's tests of this slab with Cl, CO and an adatom, a finer k-mesh than the energies' moved an energy of adsorption by up to 0.04 eV (2.1%), a wider cell (where the site was the same) by 0.010 eV (0.5%), and more held layers by 0.02 eV (0.8%), where the percentages are of those energies' mean size.", "method": "Plane-wave PAW DFT in our DFT code. rev-vdW-DF2 made the structures and vibrations, from starts that learned potentials proposed, and r²SCAN+rVV10, optB88-vdW and RPBE are single points on those structures. optB88-vdW is close kin to rev-vdW-DF2, so their agreement shows little, and RPBE has no dispersion, so it binds large fragments too weakly. A star marks what is adsorbed. Each fragment is alone in its cell on a clean face, where a film that grows is crowded and rough. Energies are electronic, with no zero-point energy unless they say so. The slab is W64, with its lowest 32 atoms held, in a cell of 1.14 nm² by 22.5 Å, with a dipole correction. Its k-mesh is 3×3 for structures and 3×3 for energies, which are extrapolated from a Gaussian smearing of 0.2 eV. Each energy had a search for lower electronic states. rev-vdW-DF2's also tested for a magnet, and the other methods have spin only where it found one. Wavenumbers are with the slab held still, so by the reduced mass the stretch of a bond to one of its atoms is too low, by up to about half where that atom is much the lighter. Reactants and products are each at their lowest found, and apart, from runs that aren't among those timed here. Atoms count as bonded within 1.22 times the sum of their covalent radii plus 0.1 Å, and hollows of different stacking aren't told apart.", "search": "The learned potential PET-MAD began 18 scans and 40 guesses with the bonds half made, and refined the lowest, which it also tried at 24 other places. Another learned potential climbed from 32 copies of the lowest tops. DFT tried 2 of the lowest paths, and a lower one may exist. Moves between sites and conformers are taken to be faster than the step. One calculator jumped between all these structures, which is the likely cause of any warning on its trajectory's energy.", "known_errors": ["Against 15 barriers of small molecules on Ru, Rh, Ir and NiAl, derived from measurements (three are those of functionals that match molecular beams, one of them RPBE), the mean absolute error was 0.41 eV (46% of the mean size) in rev-vdW-DF2, 0.50 (55%) in r²SCAN+rVV10, 0.35 (39%) in optB88-vdW and 0.16 (18%) in RPBE. On average rev-vdW-DF2 put the 7 from the gas 0.56 eV (77%) too low, the 5 splittings on the surface 0.29 eV (31%) too low and the 3 recombinations 0.28 eV (22%) too high. In rev-vdW-DF2, 29 differences between them of over 0.2 eV (0.87 on average) were 58% off, and 86% had the right sign. So rev-vdW-DF2 missed our pass mark (0.2 eV and 25%, with differences under 50% off and 85% right in sign). RPBE met it. Trends between faces are barely tested. No measured case had a halogen, a precursor or a large ligand, or was on Mo or a silicide.", "A random 162 steps were searched again on PET-MAD alone, about three times as hard and from another seed. In rev-vdW-DF2 its top was over 0.1 eV lower (about 14% of a typical barrier) in 24, and that much higher in 11. Only 10 of the lower ones were converged saddles that lead to the products, and those were at most 0.5 eV lower.", "As a test of the program alone, VASP made r²SCAN+rVV10 single points on the same structures for 1099 steps of smaller fragments without spin. Its barriers differed from our DFT code's by a mean 0.004 eV (0.6% of their mean size), and by at most 0.03."], "outcome": "The top is a saddle that was converged on DFT's forces, with a negative curvature along its mode. DFT relaxations from its two sides gave the structures before and after it. Those could stop at 0.05 eV/Å, so either may be a shelf and no true minimum.", "top_above_the_reactants_eV": {"rev-vdW-DF2": 0.72, "r²SCAN+rVV10": 0.75, "optB88-vdW": 0.7, "RPBE": 0.83, "range": "0.13 eV, 17% of their mean size (0.05 eV without RPBE)"}, "reaction_energy_eV": {"rev-vdW-DF2": -1.26, "r²SCAN+rVV10": -1.48, "optB88-vdW": -1.24, "RPBE": -0.87, "range": "0.61 eV, 50% of their mean size (0.24 eV without RPBE)", "signs": "agree"}, "rates": {"about": "By transition-state theory, at kT/h over the highest in free energy of the top and the two sides, with no tunnelling, diffusion or count of equivalent paths. Where two fragments meet, a constant is per site, and is to be multiplied by both coverages. The adsorbate's atoms vibrate harmonically on a rigid slab, with imaginary modes and those under 50 cm⁻¹ raised to that, which understates the entropy of what is loosely bound.", "°C": [200, 300, 400], "forward": {"rev-vdW-DF2_zero_point_change_to_the_top_eV": -0.04, "rev-vdW-DF2_prefactor_over_the_top_at_300_°C_per_s": "2.4e+12", "log10_rate_constant_per_s": {"rev-vdW-DF2": [5.1, 6.4, 7.3], "r²SCAN+rVV10": [4.8, 6.2, 7.1], "optB88-vdW": [5.4, 6.6, 7.5], "RPBE": [3.9, 5.4, 6.5], "range": [1.5, 1.2, 1.0], "range_without_RPBE": [0.6, 0.4, 0.4]}}, "backward": {"rev-vdW-DF2_zero_point_change_to_the_top_eV": -0.03, "rev-vdW-DF2_prefactor_over_the_top_at_300_°C_per_s": "9.3e+12", "log10_rate_constant_per_s": {"rev-vdW-DF2": [-7.8, -4.2, -1.6], "r²SCAN+rVV10": [-10.5, -6.4, -3.5], "optB88-vdW": [-7.5, -3.9, -1.3], "RPBE": [-4.9, -1.8, 0.5], "range": [5.6, 4.6, 4.0], "range_without_RPBE": [3.0, 2.5, 2.2]}}}, "in_rev-vdW-DF2": {"apart": {"COH*": "C to 4 W", "C*": "C to 5 W", "OH*": "O to 3 W"}, "along_the_path": {"before": {"eV_against_the_top_on_the_structures_mesh": -0.72, "parting_C1–O2_Å": 1.37, "bonded": "C to 4 W"}, "top": {"eV_against_the_top_on_the_structures_mesh": 0.0, "parting_C1–O2_Å": 1.85, "bonded": "C to 4 W; O to 1 W"}, "after": {"eV_against_the_top_on_the_structures_mesh": -1.75, "parting_C1–O2_Å": 3.52, "bonded": "C to 4 W; O to 2 W"}}, "at_the_top": {"bonds_to_the_slab_Å": {"C1–W(s)": [2.04, 2.04, 2.33, 2.55], "O2–W(s)": [2.13]}, "own_bonds_Å": {"O2–H3": 0.98}, "bader_charge_e": -1.32, "bader_charges_e": {"C1": -0.91, "O2": -0.96, "H3": 0.55}, "work_function_eV": {"clean": 5.02, "with_it": 4.98}, "d_band_centre_of_the_bonded_atoms_when_clean_eV": 0.0, "largest_move_of_a_slab_atom_Å": 0.16, "wavenumbers_cm-1": "421i 168 212 413 507 614 691 761 3565", "structure_Å": "C1 0.00 0.00 1.12; O2 -1.21 0.91 2.19; H3 -1.76 0.20 2.59; W(s) 1.07 1.31 -0.01; W(s) 1.90 -1.34 0.07; W(s) -1.74 1.23 0.16; W(s) -0.88 -1.45 -0.01"}}, "run_times": ["a search for a fragment's poses with the learned potential PET-MAD (67 atoms): 151 s on 16 vCPUs (Intel Xeon).", "a search for a step's saddles with the learned potential PET-MAD (67 atoms): 461 s on 16 vCPUs (AMD EPYC).", "rev-vdW-DF2 search for a saddle and its ends in our DFT code, with the learned potential PET-MAD choosing the steps (67 atoms): 2,721 s on 16 vCPUs (Intel Xeon).", "rev-vdW-DF2 relaxation of a slab in our DFT code (64 atoms): 78 s on 16 vCPUs (Intel Xeon).", "rev-vdW-DF2 single point on a slab in our DFT code, with a search for lower electronic states, 3 runs (64 to 67 atoms): 35 to 372 s each on 16 vCPUs (AMD EPYC, Intel Xeon).", "r²SCAN+rVV10 single point on a slab in our DFT code, with a search for lower electronic states, 2 runs (64 to 67 atoms): 151 to 196 s each on 16 vCPUs (Intel Xeon).", "optB88-vdW single point on a slab in our DFT code, with a search for lower electronic states, 2 runs (64 to 67 atoms): 75 to 154 s each on 16 vCPUs (AMD EPYC, Intel Xeon).", "RPBE single point on a slab in our DFT code, with a search for lower electronic states, 2 runs (64 to 67 atoms): 36 to 74 s each on 16 vCPUs (AMD EPYC, Intel Xeon).", "searches for saddles and their ends with a learned potential, and not DFT (67 atoms): 20 s on one shared H100.", "rev-vdW-DF2 force constants of an adsorbate by finite differences in our DFT code (67 atoms): 615 s on 16 vCPUs (Intel Xeon)."]}